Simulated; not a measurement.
{"step": "CoO(tmeda)* → CoO* + tmeda*", "abbreviations": {"tmeda": "tetramethylethylenediamine, C6H16N2"}, "face": "Co(0001)", "about": "Part of a network of reactions for the thermal atomic layer deposition of Co on itself. The slab was cut from the crystal at rev-vdW-DF2's lattice (a = 2.478, c = 4.003 Å), and is 6.0 Å thick, with its lowest 50% of atoms held. It's a magnet in rev-vdW-DF2, with up to 1.7 μB on an atom, and the learned potentials that proposed its structures take no spin. In rev-vdW-DF2's tests of this slab with Cl, CO and an adatom, a finer k-mesh than the energies' moved an energy of adsorption by up to 0.02 eV (1.2%), a wider cell (where the site was the same) by 0.01 eV (0.7%), and more held layers by 0.02 eV (0.9%), where the percentages are of those energies' mean size. r²SCAN+rVV10 makes the clean slab a stronger magnet than rev-vdW-DF2 does (1.80 μB an atom against 1.67), and can stand apart on it: counted from CH₄ and H₂, it puts a C atom 0.67 eV higher, against at most 0.13 on the pure metals without spin.", "method": "Plane-wave PAW DFT in our DFT code. rev-vdW-DF2 made the structures and vibrations, from starts that learned potentials proposed, and r²SCAN+rVV10, optB88-vdW and RPBE are single points on those structures. optB88-vdW is close kin to rev-vdW-DF2, so their agreement shows little, and RPBE has no dispersion, so it binds large fragments too weakly. A star marks what is adsorbed. Each fragment is alone in its cell on a clean face, where a film that grows is crowded and rough. Energies are electronic, with no zero-point energy unless they say so. The slab is Co100, with its lowest 50 atoms held, in a cell of 1.33 nm² by 25 Å, with a dipole correction. Its k-mesh is 2×2 shifted for structures and 2×2 shifted for energies, which are extrapolated from a Gaussian smearing of 0.2 eV. Each energy had a search for lower electronic states. rev-vdW-DF2's also tested for a magnet, and the other methods have spin only where it found one. Reactants and products are each at their lowest found, and apart, from runs that aren't among those timed here.", "search": "The learned potential PET-MAD began 32 scans, and refined the lowest, which it also tried at 24 other places. Another learned potential climbed from 32 copies of the lowest tops.", "known_errors": ["Against 9 binding energies of H, O and small molecules on Ru, Rh and Ir, derived from measurements, the mean absolute error was 0.33 eV (29% of the mean size) in rev-vdW-DF2, 0.49 (43%) in r²SCAN+rVV10, 0.33 (29%) in optB88-vdW and 0.29 (25%) in RPBE. In rev-vdW-DF2, all of them were too strong. RPBE's error is mostly that of NH₃ and two alkanes, which it binds too weakly or not at all. In rev-vdW-DF2, 7 differences between them of over 0.2 eV (0.61 on average) were 25% off, and 100% had the right sign. So rev-vdW-DF2 missed our pass mark (0.2 eV and 25%, with differences under 50% off and 85% right in sign). Trends between faces are barely tested. No measured case had a halogen, a precursor or a large ligand, or was on Mo or a compound.", "In all 26 whole reactions that were checked against tabulated enthalpies (of metal halides, carbonyls and RuO₄), all four methods put the way from the gaseous precursor to the film too far uphill, by a mean 1.6 to 1.9 eV a molecule (47% to 57% of the mean size). Their spread doesn't show this error, and how it's shared among the steps is unknown.", "A random 162 steps were searched again on PET-MAD alone, about three times as hard and from another seed. In rev-vdW-DF2 its top was over 0.1 eV lower (about 14% of a typical barrier) in 24, and that much higher in 11. Only 10 of the lower ones were converged saddles that lead to the products, and those were at most 0.5 eV lower.", "As a test of the program alone, VASP made r²SCAN+rVV10 single points on the same structures for 1099 steps of smaller fragments without spin. Its barriers differed from our DFT code's by a mean 0.004 eV (0.6% of their mean size), and by at most 0.03."], "outcome": "Its barrier is unknown, which doesn't show that the step is slow. DFT converged no saddle on the lowest proposed path, and gave no sound estimate of its top.", "reaction_energy_eV": {"rev-vdW-DF2": 0.99, "r²SCAN+rVV10": 1.09, "optB88-vdW": 1.02, "RPBE": 1.56, "range": "0.57 eV, 49% of their mean size (0.10 eV without RPBE)", "signs": "agree"}, "notes": ["Whatever has over nine atoms other than H is in a wider cell than the rest. Each energy is taken against its own cell's clean slab."], "run_times": ["a search for a fragment's poses with the learned potential PET-MAD (126 atoms): 1,436 s on 16 vCPUs (Intel Xeon).", "a search for a step's saddles with the learned potential PET-MAD (126 atoms): 3,472 s on 16 vCPUs (AMD EPYC).", "rev-vdW-DF2 search for a saddle and its ends in our DFT code, with the learned potential PET-MAD choosing the steps (126 atoms): 40,461 s on 16 vCPUs (Intel Xeon).", "rev-vdW-DF2 relaxation of a slab in our DFT code (100 atoms): 225 s on 16 vCPUs (AMD EPYC).", "rev-vdW-DF2 single point on a slab in our DFT code, with a search for lower electronic states, 2 runs (100 atoms): 552 to 685 s each on 16 vCPUs (Intel Xeon).", "r²SCAN+rVV10 single point on a slab in our DFT code, with a search for lower electronic states (100 atoms): 836 s on 16 vCPUs (Intel Xeon).", "optB88-vdW single point on a slab in our DFT code, with a search for lower electronic states (100 atoms): 289 s on 16 vCPUs (AMD EPYC).", "RPBE single point on a slab in our DFT code, with a search for lower electronic states (100 atoms): 297 s on 16 vCPUs (AMD EPYC).", "searches for saddles and their ends with a learned potential, and not DFT (126 atoms): 38 s on one shared H100.", "rev-vdW-DF2 relaxation of a held top in our DFT code, with the learned potential PET-MAD choosing the steps (126 atoms): 1,447 s on 16 vCPUs (AMD EPYC)."]}